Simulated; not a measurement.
{"formula": "MgB2C2", "space_group": "Cmce", "property": "point defect", "of": {"defect": "Mg vacancy", "site": ["Mg", "8f", 0, 0.221, 0.4893]}, "method": {"name": "r²SCAN supercell at one k-point, searched from several starting structures in PBEsol, corrected for its size, and set against HSE06's band edges", "program": "VASP 6.6.1, with our DFT code for the band edges and the permittivity, and pydefect 0.10.1 for the correction", "known_error": "This sort of defect wasn't checked systematically, but donors' levels deeper than 0.1 eV were 0.4 eV from measured ones on average, and anion vacancies' 0.6 eV; formation energies were 0.5 eV off for Schottky and Frenkel pairs, nearly all in halides, and a like calculation of neutral oxygen vacancies was 0.8 eV off."}, "notes": ["At a charge of 0 or above, the vacancy's holes can bond the anions around it in many ways. So further starting structures brought those anions together, or moved one towards the empty site. The most promising new structures, if any, were also relaxed in r²SCAN, and count where it finds them clearly lower. A still lower one isn't ruled out.", "The remaining notes are on the crystal's structure and ground state.", "The gap in r²SCAN is typically 20 to 30% too narrow, by our tests."], "caution": "Some of these results are doubtful; see the notes after them.", "structure": {"cell": {"a": 10.881, "b": 9.429, "c": 7.413}, "sites": [["Mg", "8d", 0.1523, 0, 0], ["Mg", "8f", 0, 0.221, 0.4893], ["B", "8e", 0.25, 0.0941, 0.25], ["B", "8f", 0, 0.0883, 0.2242], ["B", "16g", 0.1278, 0.1592, 0.7448], ["C", "8e", 0.25, 0.4267, 0.25], ["C", "8f", 0, 0.0795, 0.7696], ["C", "16g", 0.1245, 0.1746, 0.2238]], "relaxed_in": "r²SCAN", "starting_structure": "a calculated one from the Materials Project"}, "values": {"host_band_gap_eV": 1.89, "stable_charges": [0, -1, -2], "transition_levels": [{"charges": "0/-1", "above_valence_band_eV": 0.06, "below_conduction_band_eV": 1.83, "kind": "shallow acceptor"}, {"charges": "-1/-2", "above_valence_band_eV": 0.22, "below_conduction_band_eV": 1.67, "kind": "shallow acceptor"}], "formation_energy_with_fermi_level_at_valence_band_top_eV": {"0": 3.35, "-1": 3.4, "-2": 3.62}, "formation_energy_with_fermi_level_in_mid_gap_eV": 1.73, "growth_for_these_energies": {"favours_the_defect": "most", "chemical_potentials_from_elements_at_0_K_eV": {"Mg": -0.78}, "in_equilibrium_with": ["elemental C", "solid MgB₁₂C₂ from the Materials Project"]}, "opposite_growth": {"chemical_potentials_from_elements_at_0_K_eV": {"Mg": 0.0}, "in_equilibrium_with": ["elemental Mg"], "adds_to_formation_energy_eV": 0.78}}, "ground_state": {"method": "r²SCAN", "program": "our DFT code", "energy_above_hull_meV_per_atom": 0, "magnetic_order": "none"}, "notes_on_the_results": {"notes": ["Charges from +2 to −2 were calculated, in a supercell of 120 atoms whose images lie 10.3 Å apart. There, at one mean-value k-point, away from Γ, VASP relaxed 27 defect structures with PBEsol, and then, with r²SCAN, the best at each charge that the defect held. A relaxation stops, often at its first step in the second functional, once it is predicted to gain under 4 meV more in the first or 8 meV in the second, and that gain is counted. One that runs out of steps may have up to 50 meV left. The size correction (after Kumagai and Oba) uses a static permittivity of 9.4 to 14.5 by axis. Of two sites it is on the one that is lowest at a charge of −2, by 0.33 eV in PBEsol. Its other charges were started only there, and on another site its levels may differ.", "Aligned by the mean electrostatic potential, HSE06's valence-band top lies 0.53 eV below r²SCAN's, and its conduction-band bottom 0.06 eV above r²SCAN's, whose gap is 1.31 eV with the supercell's settings. Unless it is said below, a deep level stays put while those edges move, so its depth changes by that edge's shift.", "The level (0/−1) is shallow: no deeper state of its hole was found by a search that began in PBEsol, and a hydrogen-like model with a calculated band mass of 0.65 free-electron masses binds it by roughly 0.056 eV. The level (−1/−2) is shallow: no deeper state of its hole was found by a search that began in PBEsol, and a hydrogen-like model with a calculated band mass of 0.65 free-electron masses binds it by roughly 0.22 eV.", "At a charge of −2, its 6 nearest B (at first 2.33 to 2.55 Å away) move by under 0.05 Å on average, and its 6 nearest C (at first 2.41 to 2.49 Å away) move about 0.1 Å outwards.", "These numbers aren't settled, and are only for information. With the Fermi level at the valence-band top, the formation energy came out at 6.85 eV at a charge of +2 and 7.09 eV at +1.", "With the Fermi level less than 0.08 eV below the conduction-band bottom its energy is below zero, so it would form until it had pushed the Fermi level back."]}, "run_times": {"this_property": ["Our DFT code, r²SCAN single point (40 atoms, 32 k-points): 12 s on 4 vCPUs (AMD EPYC).", "Our DFT code, HSE06 single point with band energies (40 atoms, 48 k-points, bands at 3 k-points): 4.1 min on 16 vCPUs (AMD EPYC).", "Our DFT code, r²SCAN single point with band energies (40 atoms, 48 k-points, bands at 4 k-points): 7 s on 16 vCPUs (AMD EPYC).", "Our DFT code, r²SCAN DFPT Γ-point phonons, permittivity and Born charges with their ground state (40 atoms, 72 k-points, further k-points of its own for the field's response): 3.1 min on 16 vCPUs (AMD EPYC).", "pydefect, finite-size charge corrections, 21 runs: 2 to 4 s each on 4 vCPUs, summing to 59 s.", "Its runs, timed or not, include those on the perfect crystal, and any on an element, but not those behind its hull of competing phases."]}}